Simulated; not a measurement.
{"material": "amorphous Ti₄₉Ta₃₁Al₂₀ oxide", "family": "optical oxide films and glasses", "design": {"base": "Ti", "second": "Al", "second_percent": 20, "third": "Ta", "third_percent": 31, "fourth": null, "fourth_percent": 0}, "nominal_atomic_percent": {"Al": 6.55, "O": 67.27, "Ta": 10.15, "Ti": 16.04}, "method": "One cell of this glass, which learned potentials quenched from the melt and DFT then relaxed. One cell's values scatter about the glass's. Springs kept the hot anions from pairing. So fast a quench leaves more disorder than a real glass has, and the composition may really crystallise or unmix. VASP then calculated the cells in r²SCAN+rVV10 at one k-point, without spin. A cell counts as relaxed if no force is over 0.15 eV/Å. A learned potential proposes how the ions follow a strain or a field, and directions in which it slides are pinned. That can leave one cell's modulus a fifth too high. The moduli are Voigt's averages, an upper bound. Neighbours are counted within 1.32 times the cation's usual distance to its three nearest anions, and their means are over the cations. The mean bond length averages each kind of bond's median. The formation energy is from the elements' crystals and molecules, whose runs had their own cutoff and k-meshes, with no correction. The electrons' responses are plain r²SCAN's. The spectrum is of independent electrons on a finer mesh, with the empty bands raised by HSE06's shift. Tauc's line is fitted where α is 30,000 to 200,000 per cm, and no gap is given where it ends well below the cells' lowest transitions. The index is at 633 nm, from ε∞ in a finite field, with that spectrum's dispersion.", "check_against_measurements": {"summary": "Against measurements on dense films and bulk glasses of oxides and oxynitrides, this method's mean error, and its root-mean-square error in a change, were: density 1% low and 5% (45 cases); Young's modulus 18% low and 21% (29 cases); index 1% high and 3% (34 cases); dielectric constant κ 3% low and 37% (76 cases); Tauc gap 13% low and 23% (31 cases, and 1 with no value). Over amorphous materials of all sorts, they were 1% high and 2% for 50 bond lengths, and 1% high and 13% for 53 coordination numbers. No formation energy or thermal conductivity was compared.", "properties": {"density": {"bar": "met", "least_change_taken_as_resolved": "12%"}, "Young's modulus": {"bar": "missed, with an error in a change of 21% (23% among films), against a bar of 11% and 64% for predicting no change", "least_change_taken_as_resolved": "26%"}, "refractive index": {"bar": "missed, with an error in a change of 4.1% among films, against a bar of 3.5% and 19% for predicting no change", "least_change_taken_as_resolved": "7%"}, "dielectric constant κ": {"bar": "missed, with an error in a change of 37% (45% among films), against a bar of 15% and 90% for predicting no change", "least_change_taken_as_resolved": "57%"}, "Tauc gap": {"bar": "missed, with an error in a change of 23%, against a bar of 9% and 39% for predicting no change", "least_change_taken_as_resolved": "26%"}, "mean bond length": {"bar": "missed, with an error in a change of 2.7% among films, against a bar of 2% and 22% for predicting no change", "least_change_taken_as_resolved": "4%"}, "mean coordination number": {"bar": "missed, with an error in a change of 13% (15% among films), against a bar of 10% and 69% for predicting no change", "least_change_taken_as_resolved": "17%"}}}, "atoms_in_the_cell": {"Al": 6, "O": 66, "Ta": 10, "Ti": 16}, "density_g_per_cm3": 5.4, "youngs_modulus_gpa": 117.658, "mean_coordination": 5.469, "mean_bond_length_angstrom": 1.919, "formation_energy_ev_per_atom": -3.172, "static_dielectric_constant": 21.117, "refractive_index": 2.207, "tauc_gap_ev": 4.209, "bulk_modulus_gpa": 105.431, "shear_modulus_gpa": 44.771, "electronic_dielectric_constant": 4.638, "hse06_gap_between_levels_at_gamma_ev": 4.389, "failures": [], "structure_from_the_learned_potential": {"cubic_cell_side_angstrom": 10.551, "positions_angstrom": {"Al": [[10.531, 0.06, 1.052], [4.585, 1.882, 6.676], [6.849, 3.28, 5.287], [4.857, 2.405, 0.598], [5.002, 10.21, 1.156], [5.26, 5.062, 6.796]], "O": [[6.272, 6.616, 3.02], [0.726, 0.822, 2.628], [7.052, 9.356, 8.399], [1.799, 0.542, 8.22], [9.063, 3.003, 1.428], [4.102, 3.834, 1.484], [2.457, 7.73, 2.055], [5.292, 3.405, 9.632], [1.57, 6.208, 7.342], [10.018, 3.658, 3.662], [9.987, 9.386, 2.181], [2.657, 9.833, 3.701], [6.393, 5.912, 5.733], [9.401, 10.432, 4.709], [10.352, 8.41, 6.863], [0.018, 6.782, 1.396], [8.25, 3.997, 6.183], [9.99, 2.194, 5.915], [8.925, 0.262, 7.496], [7.757, 7.787, 6.345], [0.692, 1.381, 0.045], [8.945, 0.804, 0.413], [10.344, 2.32, 8.322], [1.145, 5.522, 4.702], [1.426, 0.686, 5.405], [0.974, 3.766, 6.541], [1.446, 4.486, 2.207], [2.609, 8.046, 9.191], [0.246, 8.117, 4.161], [3.096, 2.148, 0.035], [6.647, 5.188, 8.153], [8.626, 5.23, 0.209], [5.999, 5.836, 0.595], [5.603, 3.329, 6.547], [9.673, 5.931, 6.064], [6.041, 0.954, 0.367], [4.063, 5.887, 7.819], [4.508, 1.174, 5.073], [3.928, 5.626, 3.19], [2.382, 4.084, 9.11], [9.484, 8.864, 9.665], [4.557, 7.69, 4.816], [2.968, 2.515, 7.035], [8.088, 2.94, 9.225], [7.408, 1.626, 5.604], [1.337, 9.571, 0.334], [5.026, 8.866, 2.378], [8.137, 7.697, 1.142], [5.83, 8.839, 0.089], [2.779, 5.925, 0.289], [3.89, 10.219, 10.253], [5.139, 0.851, 7.958], [2.709, 2.849, 3.882], [8.546, 6.858, 8.495], [7.876, 8.457, 3.678], [3.638, 4.764, 5.715], [6.224, 3.874, 3.775], [2.29, 8.119, 5.993], [7.327, 0.79, 2.861], [8.995, 5.832, 3.048], [4.322, 1.04, 2.164], [0.395, 3.969, 0.132], [6.32, 9.593, 5.224], [0.436, 6.715, 9.625], [4.594, 8.643, 7.622], [6.538, 3.303, 1.195]], "Ta": [[10.013, 4.585, 1.938], [0.572, 10.195, 4.024], [5.341, 9.789, 8.837], [2.427, 4.115, 0.495], [1.703, 7.56, 0.243], [6.851, 4.331, 9.87], [8.871, 8.924, 7.942], [6.421, 7.701, 4.806], [2.51, 4.554, 7.348], [9.396, 7.7, 2.814]], "Ti": [[0.727, 7.185, 5.86], [9.314, 6.911, 10.224], [7.586, 1.66, 1.323], [5.513, 4.863, 2.478], [7.592, 0.115, 4.537], [1.216, 1.758, 6.915], [8.017, 6.016, 6.913], [2.643, 4.661, 4.018], [2.259, 0.549, 9.938], [9.871, 2.525, 10.133], [10.103, 4.172, 5.353], [3.114, 7.527, 7.549], [3.369, 1.169, 3.745], [3.561, 8.28, 3.335], [6.333, 7.504, 1.286], [8.777, 2.023, 7.212]]}}, "structure_relaxed_by_dft": {"cubic_cell_side_angstrom": 10.527, "positions_angstrom": {"Al": [[10.508, 0.065, 1.033], [4.578, 1.878, 6.673], [6.831, 3.27, 5.286], [4.836, 2.383, 0.618], [4.978, 10.178, 1.174], [5.248, 5.063, 6.772]], "O": [[6.254, 6.598, 3.029], [0.718, 0.855, 2.588], [7.055, 9.328, 8.456], [1.765, 0.519, 8.176], [9.043, 2.975, 1.418], [4.098, 3.819, 1.495], [2.453, 7.722, 2.054], [5.273, 3.378, 9.62], [1.572, 6.192, 7.285], [9.996, 3.635, 3.651], [9.956, 9.389, 2.184], [2.649, 9.825, 3.678], [6.395, 5.894, 5.714], [9.383, 10.414, 4.712], [10.311, 8.395, 6.827], [0.035, 6.804, 1.383], [8.224, 3.985, 6.193], [9.95, 2.196, 5.901], [8.898, 0.268, 7.49], [7.719, 7.785, 6.358], [0.686, 1.378, 0.01], [8.92, 0.794, 0.386], [10.327, 2.342, 8.287], [1.146, 5.551, 4.659], [1.439, 0.713, 5.357], [1.008, 3.754, 6.454], [1.443, 4.482, 2.198], [2.588, 8.053, 9.14], [0.254, 8.114, 4.134], [3.074, 2.148, 0.04], [6.629, 5.186, 8.143], [8.604, 5.204, 0.22], [5.984, 5.809, 0.604], [5.589, 3.326, 6.547], [9.648, 5.923, 6.04], [6.023, 0.927, 0.354], [4.056, 5.855, 7.826], [4.51, 1.168, 5.069], [3.913, 5.627, 3.166], [2.338, 4.09, 9.09], [9.51, 8.819, 9.656], [4.525, 7.642, 4.835], [2.97, 2.515, 7.035], [8.068, 2.932, 9.198], [7.389, 1.624, 5.602], [1.339, 9.55, 0.335], [5.018, 8.86, 2.422], [8.117, 7.661, 1.14], [5.791, 8.796, 0.12], [2.811, 5.918, 0.294], [3.874, 10.185, 10.239], [5.124, 0.835, 7.942], [2.698, 2.847, 3.877], [8.541, 6.832, 8.476], [7.858, 8.447, 3.686], [3.65, 4.781, 5.689], [6.198, 3.857, 3.78], [2.276, 8.151, 5.984], [7.302, 0.781, 2.85], [8.98, 5.819, 3.031], [4.309, 1.055, 2.151], [0.387, 3.962, 0.132], [6.291, 9.586, 5.225], [0.469, 6.625, 9.6], [4.631, 8.578, 7.592], [6.522, 3.279, 1.203]], "Ta": [[9.986, 4.565, 1.925], [0.564, 10.183, 3.974], [5.32, 9.752, 8.83], [2.419, 4.089, 0.49], [1.719, 7.521, 0.241], [6.822, 4.328, 9.856], [8.856, 8.912, 7.929], [6.393, 7.703, 4.81], [2.525, 4.535, 7.324], [9.372, 7.688, 2.804]], "Ti": [[0.735, 7.179, 5.833], [9.324, 6.889, 10.18], [7.558, 1.632, 1.306], [5.495, 4.842, 2.476], [7.577, 0.123, 4.539], [1.206, 1.75, 6.875], [8.003, 6.003, 6.894], [2.632, 4.667, 4.0], [2.241, 0.527, 9.897], [9.836, 2.52, 10.106], [10.071, 4.158, 5.339], [3.113, 7.513, 7.517], [3.364, 1.178, 3.748], [3.541, 8.259, 3.357], [6.321, 7.476, 1.303], [8.751, 2.04, 7.226]]}}, "run_times": ["melt and quench on the learned potential PET-MAD-S 1.6 (with VASP's single points, to correct its pressure), 6 runs (98 to 104 atoms): 7,058 to 13,360 s each on 4 vCPUs (AMD EPYC).", "r²SCAN+rVV10 relaxation in VASP, 6 runs (98 to 104 atoms): 454 to 2,399 s each on 16 vCPUs (AMD EPYC, Intel Xeon).", "r²SCAN response to a field in VASP, 4 runs (98 to 103 atoms): 960 to 2,029 s each on 16 vCPUs (AMD EPYC, Intel Xeon).", "r²SCAN+rVV10 force constants in VASP, 4 runs (98 to 103 atoms): 533 to 917 s each on 16 vCPUs (AMD EPYC, Intel Xeon).", "r²SCAN+rVV10 elastic constants in VASP, 6 runs (98 to 104 atoms): 897 to 1,613 s each on 16 vCPUs (AMD EPYC, Intel Xeon).", "HSE06 levels in VASP, 4 runs (98 to 103 atoms): 204 to 337 s each on 16 vCPUs (AMD EPYC, Intel Xeon).", "r²SCAN optical spectrum in VASP, 4 runs (98 to 103 atoms): 552 to 1,189 s each on 16 vCPUs (AMD EPYC, Intel Xeon)."]}